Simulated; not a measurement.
{"material": "amorphous SiO₂/largely crystalline HfO₂ with an oxide layer of 75% Al and 25% Sc", "family": "dipole layers between amorphous silica and largely crystalline hafnia", "design": {"dopant": "Sc", "codopant": "Al", "share": 75}, "added_cations_1e14_per_cm2": {"Al": 5.44, "Sc": 1.81}, "method": "Learned potentials made this structure. NEP89 quenched the two films, and PET-MAD relaxed them, and then, with every mass set to 25 u, melted the middle of the stack at 5000 K, held it at 3200 K for 4.5 ps, cooled it to 1400 K in 9 ps and then to 100 K, and relaxed it. r²SCAN at 500 eV (PAW, Γ point, dipole correction) then relaxed it for up to 12 steps, towards 0.12 eV/Å. Atoms tagged 0 stayed where the potentials put them, and those tagged 2 moved as one body. The undoped stacks' and crystalline oxides' values were calculated beforehand in the DFT code, with the same PAW files. A threshold shift is the vacuum step of a blank, which is the same stack with a layer of HfO₂, less this stack's.", "check_against_measurements": "This method missed its check: for six elements, differences between mean shifts were 0.32 V off, where 0.25 was allowed and predicting no change gives 0.44. That supports a large change's direction, and not its size. The other quantities are unchecked. Measured with Al alone, in other stacks: +40 mV for each 10¹⁴/cm² (Suarez-Segovia et al., IEEE Electron Device Letters), and +0.12 V for 0.56 nm of its oxide (Zheng et al., IEEE Transactions on Electron Devices, 2022). Measured with Sc alone, in other stacks: −0.05 V for a whole film of its oxide, with fixed charge taken out (Adachi et al., ECS Transactions 11(4), 157, 2007).", "limits": "There is no silicon channel, gate metal or fixed charge, and the layer was put at the interface by hand. The potentials have no explicit long-range electrostatics. PET-MAD's energies favour large dipoles more than r²SCAN's do, so it probably exaggerates differences between layers. The slab's free faces can set its gap. The melt's height is fixed by an assumed volume for each oxide, which the added thickness mostly repeats.", "note": "This is one small glass. Its step scatters from glass to glass by 0.6 to 1.2 V, depending on the layer, so only the mean of many is a prediction. A state's shares are as the DFT code divides it among the atoms, and another division would give other shares.", "zero_of_the_shifts": "The blank only adds HfO₂ to HfO₂, which should shift nothing, yet its vacuum step lies 0.26 ± 0.05 V from that of the stack with no layer, for an unknown cause. So the zero of these shifts is unsure by about that much, and those from the blank were mostly more negative than the measured ones.", "threshold_shift_of_all_cells_V": {"mean": 0.098, "standard_error": 0.076, "cells": 128, "mean_from_the_stack_with_no_layer": 0.363}, "r2SCAN": {"vacuum_step_hafnia_less_silica_eV": -1.927, "slab_gap_eV": 4.251, "highest_filled_state_shares": {"Si": 0.01, "O": 0.96, "Hf": 0.01, "Al": 0.0, "Sc": 0.01}, "lowest_empty_state_shares": {"Si": 0.0, "O": 0.39, "Hf": 0.34, "Al": 0.01, "Sc": 0.26}, "threshold_shift_V": 0.322, "largest_force_left_eV_per_angstrom": 0.089, "dopants": {"Al": {"effective_coordination_number": 4.4, "oxygen_bond_angstrom": 1.817, "share_of_its_oxygens_on_Si": 0.24, "share_of_its_oxygens_on_Hf": 0.8}, "Sc": {"effective_coordination_number": 4.63, "oxygen_bond_angstrom": 2.071, "share_of_its_oxygens_on_Si": 0.09, "share_of_its_oxygens_on_Hf": 0.91}}, "Si_O_Si_bridges": 42, "oxygens_on_one_Si": 12, "O_O_bonds": 0}, "structure_from_the_learned_potentials": {"cell_angstrom": [10.5, 10.5, 29.0], "elements": "Si Si O O Si O O Si O Si Si Si O O O O Si Si O O O O Si O O O O O Si O Si O O O O O Si O Si O Si O O O O O O O O O Si O Si Si Si Si O Si O O O O O Si Si O O O O O O Si O Hf O Hf O O O O O O O O O Hf O Hf Hf O O O O O O Hf Hf O Hf Hf O O O O O O Hf Hf O Hf Hf Hf O O Hf O Hf O O Hf O Hf O O Hf Hf O Hf O O O O O O Hf O O O O Hf O Hf O O Al O Al O O Sc O O Al O Al O O Sc Al O O O Al O", "tags": "01100001000110100010110101011010010101101011100000010111000111101101010122212111112121121221121211112112222111212221222222221211222111221122111111111111111111111111", "positions_angstrom": [[4.136, 7.156, 6.542], [7.663, 0.331, 11.72], [7.746, 1.7, 10.803], [8.192, 3.64, 8.861], [0.783, 10.255, 6.194], [3.46, 0.611, 9.226], [5.888, 6.121, 8.761], [4.117, 6.409, 11.944], [10.328, 5.417, 8.139], [1.398, 2.364, 6.688], [1.23, 7.497, 6.113], [9.504, 5.952, 13.374], [8.217, 9.348, 11.213], [1.045, 3.868, 6.264], [2.276, 3.224, 9.973], [9.166, 0.664, 9.059], [3.33, 0.616, 7.619], [4.938, 7.411, 9.158], [10.27, 4.536, 13.071], [4.761, 0.127, 7.08], [6.06, 0.355, 11.971], [0.19, 6.859, 14.027], [5.347, 4.935, 7.739], [3.485, 0.561, 11.856], [4.253, 4.158, 8.648], [9.917, 0.434, 20.093], [7.31, 9.97, 7.295], [1.339, 6.623, 10.118], [9.253, 8.072, 11.157], [4.71, 5.647, 6.423], [8.777, 2.247, 9.711], [0.608, 2.029, 8.069], [0.932, 1.259, 5.559], [1.241, 0.834, 10.432], [3.703, 7.352, 8.101], [3.86, 4.953, 11.266], [5.804, 9.42, 7.364], [4.778, 2.576, 10.834], [4.44, 9.996, 16.098], [8.168, 1.87, 6.914], [1.014, 2.254, 9.685], [9.794, 10.191, 6.791], [8.557, 0.693, 12.994], [3.318, 6.247, 15.284], [2.596, 7.098, 12.352], [0.265, 6.257, 5.67], [1.03, 7.616, 7.743], [5.348, 8.243, 6.296], [2.071, 10.156, 7.213], [5.714, 8.797, 8.867], [7.937, 3.423, 7.287], [10.153, 2.833, 10.327], [8.584, 0.428, 7.538], [2.675, 0.103, 10.548], [3.824, 3.726, 10.178], [1.655, 7.824, 11.174], [6.418, 3.913, 7.11], [10.377, 4.962, 6.577], [2.784, 7.264, 5.686], [4.631, 7.346, 10.729], [2.504, 9.007, 10.497], [4.348, 8.713, 15.126], [5.805, 0.293, 16.385], [0.256, 6.779, 8.908], [4.843, 1.456, 12.051], [8.858, 6.803, 12.111], [2.973, 2.084, 6.989], [9.473, 7.539, 9.604], [0.846, 8.879, 5.343], [0.263, 8.485, 11.663], [8.918, 4.305, 6.332], [9.356, 0.875, 14.367], [3.503, 0.344, 23.593], [10.122, 7.342, 22.129], [5.989, 2.093, 21.829], [0.348, 3.827, 18.348], [5.986, 5.592, 21.836], [6.936, 5.152, 17.951], [4.607, 7.363, 19.877], [4.0, 9.496, 17.637], [1.135, 7.982, 16.382], [1.696, 5.525, 17.945], [0.737, 9.091, 21.837], [4.317, 5.547, 17.966], [0.735, 5.593, 21.842], [0.35, 7.114, 18.071], [1.943, 3.938, 19.832], [2.21, 2.093, 23.221], [5.965, 6.988, 18.272], [8.751, 3.841, 23.598], [8.712, 2.098, 21.634], [6.683, 8.932, 18.34], [2.407, 3.214, 14.748], [3.465, 2.1, 21.637], [7.52, 6.978, 19.603], [10.122, 3.842, 22.126], [5.979, 0.482, 18.423], [9.583, 3.997, 20.035], [0.304, 3.301, 14.514], [3.076, 2.187, 19.571], [5.987, 9.092, 21.834], [5.006, 6.539, 13.257], [9.647, 2.125, 18.27], [3.463, 9.09, 21.64], [3.5, 3.842, 23.596], [8.709, 5.591, 21.641], [2.208, 5.591, 23.226], [3.346, 9.139, 19.514], [4.452, 1.911, 18.199], [8.407, 8.941, 19.53], [2.208, 9.091, 23.224], [0.513, 0.627, 18.359], [8.751, 0.345, 23.588], [8.75, 7.342, 23.599], [7.458, 9.091, 23.222], [9.923, 7.242, 19.979], [10.126, 0.343, 22.121], [6.31, 3.841, 23.647], [3.46, 5.591, 21.639], [7.459, 2.093, 23.218], [3.5, 7.341, 23.594], [4.875, 0.343, 22.123], [6.312, 0.344, 23.647], [1.06, 3.841, 23.653], [3.067, 5.683, 19.533], [7.457, 5.591, 23.224], [4.556, 3.876, 19.92], [5.528, 3.702, 18.066], [1.062, 0.343, 23.647], [1.06, 7.344, 23.657], [6.309, 7.343, 23.65], [1.722, 2.283, 18.0], [4.725, 0.168, 20.034], [2.128, 0.272, 19.572], [4.872, 3.842, 22.122], [8.712, 9.088, 21.639], [7.559, 0.276, 19.708], [8.387, 5.614, 14.48], [0.738, 2.094, 21.834], [4.872, 7.34, 22.123], [9.995, 9.248, 18.18], [1.894, 7.572, 14.557], [9.55, 5.502, 18.09], [0.549, 4.166, 16.26], [8.52, 1.824, 19.707], [4.574, 3.532, 16.196], [8.806, 5.694, 19.787], [0.85, 0.02, 16.464], [4.835, 2.162, 13.482], [8.126, 5.98, 16.332], [9.163, 10.018, 15.184], [3.406, 0.701, 15.47], [3.982, 2.394, 14.946], [0.516, 1.235, 14.039], [4.936, 7.045, 14.947], [6.182, 6.886, 16.192], [9.188, 7.56, 16.689], [2.772, 4.635, 16.265], [10.092, 9.088, 16.299], [2.059, 7.575, 19.322], [1.839, 9.379, 13.993], [9.096, 2.331, 15.018], [1.715, 0.281, 14.947], [6.964, 2.392, 18.718]]}, "structure_after_r2SCAN": {"cell_angstrom": [10.5, 10.5, 29.0], "elements": "Si Si O O Si O O Si O Si Si Si O O O O Si Si O O O O Si O O O O O Si O Si O O O O O Si O Si O Si O O O O O O O O O Si O Si Si Si Si O Si O O O O O Si Si O O O O O O Si O Hf O Hf O O O O O O O O O Hf O Hf Hf O O O O O O Hf Hf O Hf Hf O O O O O O Hf Hf O Hf Hf Hf O O Hf O Hf O O Hf O Hf O O Hf Hf O Hf O O O O O O Hf O O O O Hf O Hf O O Al O Al O O Sc O O Al O Al O O Sc Al O O O Al O", "tags": "01100001000110100010110101011010010101101011100000010111000111101101010122212111112121121221121211112112222111212221222222221211222111221122111111111111111111111111", "positions_angstrom": [[4.136, 7.156, 6.542], [7.485, 0.318, 11.566], [7.58, 1.683, 10.652], [8.192, 3.64, 8.861], [0.783, 10.255, 6.194], [3.46, 0.611, 9.226], [5.888, 6.121, 8.761], [3.986, 6.418, 11.893], [10.328, 5.417, 8.139], [1.398, 2.364, 6.688], [1.23, 7.497, 6.113], [9.239, 5.96, 13.228], [8.085, 9.355, 11.075], [1.045, 3.868, 6.264], [2.204, 3.237, 9.934], [9.166, 0.664, 9.059], [3.33, 0.616, 7.619], [4.938, 7.411, 9.158], [9.952, 4.528, 12.896], [4.761, 0.127, 7.08], [5.892, 0.332, 11.843], [-0.038, 6.815, 13.885], [5.347, 4.935, 7.739], [3.341, 0.586, 11.855], [4.253, 4.158, 8.648], [9.496, 0.437, 19.9], [7.31, 9.97, 7.295], [1.294, 6.618, 10.134], [9.133, 8.094, 11.043], [4.71, 5.647, 6.423], [8.727, 2.239, 9.69], [0.608, 2.029, 8.069], [0.932, 1.259, 5.559], [1.179, 0.826, 10.388], [3.703, 7.352, 8.101], [3.704, 4.974, 11.222], [5.804, 9.42, 7.364], [4.675, 2.598, 10.826], [4.098, 9.988, 15.933], [8.168, 1.87, 6.914], [0.949, 2.257, 9.678], [9.794, 10.191, 6.791], [8.336, 0.722, 12.845], [3.016, 6.245, 15.152], [2.487, 7.141, 12.327], [0.265, 6.257, 5.67], [1.03, 7.616, 7.743], [5.348, 8.243, 6.296], [2.071, 10.156, 7.213], [5.714, 8.797, 8.867], [7.937, 3.423, 7.287], [10.09, 2.802, 10.353], [8.584, 0.428, 7.538], [2.609, 0.108, 10.51], [3.742, 3.742, 10.148], [1.551, 7.861, 11.149], [6.418, 3.913, 7.11], [10.377, 4.962, 6.577], [2.784, 7.264, 5.686], [4.567, 7.354, 10.713], [2.42, 9.016, 10.464], [4.006, 8.692, 14.978], [5.475, 0.257, 16.23], [0.256, 6.779, 8.908], [4.714, 1.459, 12.01], [8.654, 6.837, 11.965], [2.973, 2.084, 6.989], [9.442, 7.557, 9.515], [0.846, 8.879, 5.343], [0.133, 8.488, 11.601], [8.918, 4.305, 6.332], [9.06, 0.905, 14.246], [3.046, 0.342, 23.404], [9.666, 7.339, 21.94], [5.532, 2.09, 21.64], [-0.036, 3.828, 18.165], [5.529, 5.589, 21.647], [6.6, 5.158, 17.896], [4.184, 7.365, 19.708], [3.618, 9.488, 17.458], [0.801, 7.997, 16.243], [1.322, 5.529, 17.767], [0.28, 9.088, 21.648], [3.945, 5.537, 17.804], [0.278, 5.59, 21.654], [-0.024, 7.114, 17.898], [1.538, 3.928, 19.648], [1.753, 2.09, 23.032], [5.582, 6.997, 18.149], [8.294, 3.838, 23.409], [8.255, 2.095, 21.445], [6.279, 8.935, 18.192], [2.123, 3.196, 14.584], [3.008, 2.097, 21.448], [7.114, 7.011, 19.468], [9.665, 3.84, 21.937], [5.579, 0.481, 18.262], [9.162, 4.005, 19.839], [0.009, 3.313, 14.337], [2.683, 2.166, 19.371], [5.53, 9.089, 21.645], [4.867, 6.482, 13.211], [9.25, 2.137, 18.084], [3.006, 9.088, 21.452], [3.044, 3.839, 23.407], [8.252, 5.588, 21.452], [1.752, 5.588, 23.037], [2.919, 9.134, 19.333], [4.07, 1.922, 18.004], [8.011, 8.956, 19.345], [1.751, 9.088, 23.035], [0.11, 0.638, 18.169], [8.294, 0.342, 23.399], [8.293, 7.339, 23.41], [7.001, 9.088, 23.033], [9.502, 7.235, 19.786], [9.669, 0.34, 21.932], [5.853, 3.838, 23.458], [3.003, 5.588, 21.45], [7.002, 2.09, 23.029], [3.043, 7.338, 23.405], [4.418, 0.34, 21.934], [5.855, 0.341, 23.458], [0.603, 3.838, 23.464], [2.666, 5.672, 19.351], [7.0, 5.588, 23.035], [4.143, 3.871, 19.741], [5.165, 3.712, 17.912], [0.606, 0.34, 23.458], [0.603, 7.341, 23.468], [5.852, 7.34, 23.461], [1.335, 2.283, 17.814], [4.285, 0.184, 19.846], [1.708, 0.259, 19.375], [4.415, 3.839, 21.933], [8.255, 9.086, 21.45], [7.146, 0.281, 19.539], [8.101, 5.658, 14.327], [0.281, 2.091, 21.645], [4.415, 7.337, 21.934], [9.612, 9.265, 18.002], [1.621, 7.603, 14.446], [9.176, 5.504, 17.894], [0.226, 4.172, 16.079], [8.118, 1.826, 19.516], [4.259, 3.554, 16.044], [8.363, 5.685, 19.577], [0.523, 0.018, 16.3], [4.716, 2.144, 13.452], [7.776, 5.985, 16.18], [8.816, 10.056, 15.062], [3.092, 0.705, 15.314], [3.706, 2.39, 14.809], [0.212, 1.246, 13.906], [4.631, 7.033, 14.842], [5.846, 6.878, 16.096], [8.846, 7.566, 16.499], [2.44, 4.628, 16.11], [9.756, 9.095, 16.134], [1.648, 7.572, 19.165], [1.528, 9.397, 13.859], [8.803, 2.367, 14.884], [1.405, 0.301, 14.799], [6.58, 2.392, 18.551]]}, "run_times": ["melt and quench of 2 cells with the learned potential PET-MAD, 64 runs (164 atoms): 2,439 to 7,395 s each on 4 vCPUs (AMD EPYC, Intel Xeon).", "r²SCAN relaxation, 128 runs (164 atoms): 96 to 941 s each on 16 vCPUs (AMD EPYC, Intel Xeon).", "HSE06 single point, 4 runs (164 atoms): 360 to 808 s each on 16 vCPUs (AMD EPYC, Intel Xeon)."]}